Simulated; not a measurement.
{"title": "On ZnF₂(110), one Zn atom takes 2 CH₃ in exchange for the surface's halide", "sort": "ligand exchange", "process": "A model of a step in thermal atomic layer etching. Materials and reagents are varied systematically, so this pair needn't be a known or workable etch.", "surface": "ZnF₂(110). The reacting atom is one of the top Zn atoms, chosen for its low coordination. It starts with 5 F as neighbours, of which no F is terminal.", "notation": "Each energy is that of its equation's right side less the left, so it's negative where energy is released. What isn't in square brackets is a gas.", "series": [{"series": "On fluorides and fluorinated surfaces, a metal atom takes 2 CH₃ in exchange for the surface's halide", "what_changes": "the surface", "here": "ZnF₂(110)"}, {"series": "On surfaces of ZnF₂, a metal atom takes 2 CH₃ in exchange for the surface's halide", "what_changes": "the face or the site", "here": "ZnF₂(110)"}, {"series": "On the (110) face of a rutile difluoride, a metal atom takes 2 CH₃ in exchange for the surface's halide", "what_changes": "the compound", "here": "ZnF₂"}, {"series": "On ZnF₂(110), one Zn atom takes 2 of an anionic ligand in exchange for the surface's halide", "what_changes": "the ligand", "here": "CH₃"}, {"series": "On ZnF₂(110), one Zn atom takes one CH₃ after another", "what_changes": "their number", "here": 2}, {"series": "On fluorides and fluorinated surfaces, a metal atom takes as many CH₃ as its valence", "what_changes": "the surface", "here": "ZnF₂(110)"}], "method": {"slab": "The slab was cut from the crystal, at r²SCAN+rVV10's lattice, as a stoichiometric and nonpolar one whose ending the learned potential PET-MAD chose. Both its sides were relaxed in r²SCAN+rVV10 before its lowest atoms were held. For this record DFT relaxed all but the 40 held atoms of the slab's 144 (Zn₄₈F₉₆), in a periodic cell of 13.24 by 14.13 Å at 62° (1.65 nm²) that is 30 Å high.", "dft": "Plane-wave PAW DFT in our DFT code, with a cutoff of 570 eV (around which the plane waves fade out), the Γ point alone, Gaussian smearing of 0.02 eV and a dipole correction. Each gas is one molecule in a box, at the same cutoff. Structures were converged on r²SCAN+rVV10's own forces, to 0.03 eV/Å unless a doubt says otherwise, by our optimiser, in which a learned potential only chooses the next point. Each energy is then a single point with a search for lower electronic states, magnetic ones included. The values in HSE06-D3(BJ), rev-vdW-DF2, RPBE and ωB97M-V are such single points on r²SCAN+rVV10's structures, and not those methods' own minima or saddles. RPBE has no dispersion term, so can put a state that dispersion binds, as it does a large adsorbed molecule, far too high.", "search": "Each changed surface was searched with the potential PET-MAD-S 1.6, learned from r²SCAN without spin, with D3(BJ) added, in 144 to 624 relaxations from random starts, short hot dynamics, ligands placed anew and hops of anions. Only forms in which every ligand is whole and bonded to the reacting atom, and no other metal atom has moved by over 1.6 Å, were counted. Those counts include a deeper search, from new starts and with more moves of anions, for the surface with 2 CH₃ on its Zn atom and 2 F fewer and the surface without its Zn atom and 2 F. For the surface with 2 CH₃ on its Zn atom and 2 F fewer, DFT also relaxed a form that was found from another start. The vacancy was also searched without the limit on moves. More starts were then made from these states' forms and their relatives' (with other ligands, or more or fewer, on this slab or a like one), and most were first relaxed and ranked with a second learned potential. Such a start led DFT to the given form of [the surface with 2 CH₃ on its Zn atom and 2 F fewer]. This record's counts and times leave out that ranking, and the starts that weren't kept. Molecules' shapes and spins were searched with the learned potential OrbMol-v2. DFT relaxed the lowest one or few of each, and its own lowest is given. A lower form may exist.", "crystal": "The bulk crystal is ZnF₂ in the space group P4_2/mnm, relaxed in r²SCAN+rVV10, with a 5×5×7 mesh of k-points."}, "known_errors": ["This sort missed our check against the temperatures at which chlorosilanes and TiCl₄ begin to etch fluoride powders, which tests only an order. Over 17 cases, the energy of an atom's whole removal from one flat face in r²SCAN+rVV10 put 28 of 38 like pairs (74%) in the measured order, where the mark was 75% and chance gives 50%. Those cases rest on seven slabs, and no other ligand or sort of surface was tested.", "A search with twice the effort and another seed led DFT to a form of one of the changed surfaces over 0.1 eV lower in 11 of 46 repeated cases (by up to 1.33 eV). Those repeats were made without any deeper search. On halides, slabs with 1.5 to 2.1 times the atoms changed 12 cases' energies by 0.076 eV on average (2.1% of their mean size), and by at most 0.22. VASP, on the same structures and where it found the same total moments, changed 26 cases' energies by 0.035 eV on average (1.3% of their mean size), and by at most 0.18. A finer k-mesh changed 24 cases' energies by 0.007 eV on average (0.2% of their mean size), and by at most 0.08.", "With two or more ligands on the atom, one search alone can miss a far lower form. ", "Molecules and crystals passed our check of the changes between like cases, against measured or tabulated enthalpies, which include the vibrations that these energies lack. r²SCAN+rVV10's mean errors, with their shares of the enthalpies' mean size, were 0.17 eV (5%) for 19 sublimations of halides, 0.10 eV (9%) for 13 gaseous dimers and adducts, 0.31 eV (33%) for 9 gas reactions that each exchange two to four F for Cl (half of it from InF₃ alone) and 0.33 eV (35%) for 4 reactions that form gaseous acetylacetonates. In the first two groups its values mostly lie above the enthalpies. On r²SCAN+rVV10's structures the four shares were 4, 8, 50 and 52% in HSE06-D3(BJ); 11, 10, 39 and 46% in rev-vdW-DF2; 43, 42, 41 and 53% in RPBE; 4, 5, 35 and 24% in ωB97M-V.", "Energies are electronic ones, extrapolated to no smearing, with no zero-point, thermal or entropy terms and no spin–orbit coupling. They hold for this slab and coverage, and the slab's size wasn't varied for this case.", "These are differences between minima. No barrier was calculated, nor any decomposition of the ligands, and each gas is the one written molecule, though some would condense or form larger ones."], "values": [{"quantity": "energy to take up the last ligand from its acid", "definition": "[the surface with 1 CH₃ on its Zn atom and 1 F fewer] + CH₄ → [the surface with 2 CH₃ on its Zn atom and 2 F fewer] + HF", "eV": {"r²SCAN+rVV10": 1.78, "HSE06-D3(BJ)": 1.65, "rev-vdW-DF2": 1.57, "RPBE": 1.66, "ωB97M-V": 1.77}, "agreement": "The 4 methods with dispersion agree on the sign, and span 0.21 eV, or 12% of r²SCAN+rVV10's value. RPBE, without dispersion, has the same sign as r²SCAN+rVV10."}, {"quantity": "energy for the atom to leave with its ligands", "definition": "[the surface with 2 CH₃ on its Zn atom and 2 F fewer] → [the surface without its Zn atom and 2 F] + Zn(CH₃)₂", "eV": {"r²SCAN+rVV10": 1.85, "HSE06-D3(BJ)": 1.64, "rev-vdW-DF2": 1.47, "RPBE": 0.46, "ωB97M-V": 1.68}, "agreement": "The 4 methods with dispersion agree on the sign, and span 0.38 eV, or 21% of r²SCAN+rVV10's value. RPBE, without dispersion, has the same sign as r²SCAN+rVV10."}, {"quantity": "energy for the atom to leave as its plain halide", "definition": "[the starting surface] → [the surface without its Zn atom and 2 F] + ZnF₂", "eV": {"r²SCAN+rVV10": 4.03, "HSE06-D3(BJ)": 3.59, "rev-vdW-DF2": 3.09, "RPBE": 1.83, "ωB97M-V": 3.85}, "agreement": "The 4 methods with dispersion agree on the sign, and span 0.94 eV, or 23% of r²SCAN+rVV10's value. RPBE, without dispersion, has the same sign as r²SCAN+rVV10."}, {"quantity": "energy of the whole removal from this site", "definition": "[the starting surface] + 2 CH₄ → [the surface without its Zn atom and 2 F] + Zn(CH₃)₂ + 2 HF", "eV": {"r²SCAN+rVV10": 5.83, "HSE06-D3(BJ)": 5.21, "rev-vdW-DF2": 4.78, "RPBE": 3.52, "ωB97M-V": 5.55}, "agreement": "The 4 methods with dispersion agree on the sign, and span 1.05 eV, or 18% of r²SCAN+rVV10's value. RPBE, without dispersion, has the same sign as r²SCAN+rVV10."}, {"quantity": "energy of the vacancy's healing", "definition": "[the surface without its Zn atom and 2 F] → [the surface without its Zn atom and 2 F, with its other metal atoms free to change sites]", "eV": {"HSE06-D3(BJ)": -0.65, "rev-vdW-DF2": -0.64, "RPBE": -0.57, "ωB97M-V": -0.68}}, {"quantity": "energy of the whole removal from the bulk crystal", "definition": "[one Zn atom's share of the bulk crystal] + 2 CH₄ → Zn(CH₃)₂ + 2 HF", "eV": {"r²SCAN+rVV10": 4.65, "HSE06-D3(BJ)": 4.2, "rev-vdW-DF2": 3.85, "RPBE": 2.97, "ωB97M-V": 4.42}, "agreement": "The 4 methods with dispersion agree on the sign, and span 0.80 eV, or 17% of r²SCAN+rVV10's value. RPBE, without dispersion, has the same sign as r²SCAN+rVV10."}, {"quantity": "energy to take up the last ligand from another reagent", "definition": "[the surface with 1 CH₃ on its Zn atom and 1 F fewer] + Al(CH₃)₃ → [the surface with 2 CH₃ on its Zn atom and 2 F fewer] + AlF(CH₃)₂", "eV": {"r²SCAN+rVV10": -0.39, "HSE06-D3(BJ)": -0.39, "rev-vdW-DF2": -0.54, "RPBE": -0.4, "ωB97M-V": -0.35}, "agreement": "The 4 methods with dispersion agree on the sign, and span 0.19 eV, or 49% of r²SCAN+rVV10's value. RPBE, without dispersion, has the same sign as r²SCAN+rVV10."}, {"quantity": "energy of the whole removal from this site by that reagent", "definition": "[the starting surface] + 2 Al(CH₃)₃ → [the surface without its Zn atom and 2 F] + Zn(CH₃)₂ + 2 AlF(CH₃)₂", "eV": {"r²SCAN+rVV10": 1.49, "HSE06-D3(BJ)": 1.13, "rev-vdW-DF2": 0.57, "RPBE": -0.6, "ωB97M-V": 1.32}, "agreement": "The 4 methods with dispersion agree on the sign, and span 0.92 eV, or 62% of r²SCAN+rVV10's value. RPBE, without dispersion, has the opposite sign to r²SCAN+rVV10."}], "notes": ["In the search for the surface with 2 CH₃ on its Zn atom and 2 F fewer, the learned potential met a form 1.38 eV below the given one, in which a ligand broke up or bonded to another atom than a metal's, and which DFT didn't calculate. That form was passed over, so the state may be metastable.", "With 2 CH₃, the Zn atom has moved 2.0 Å from its site, and is already partly removed.", "With 2 CH₃, a ligand is mainly bonded to a neighbouring Zn atom.", "The energies of leaving and removal are to the vacancy at the atom's own site. Adding the energy of healing gives them once its neighbours have moved."], "states": {"about": "All of these are r²SCAN+rVV10's, unless a key names another method. An atom's number is its place in the cell, and a bonded neighbour is any atom within about 1.3 times the sum of the covalent radii. A slab's gap and edges are those of the whole thin slab at its k-points, surface states and underside included, so they aren't the material's own. Where a molecule has no bound empty level, its LUMO is a state of its box. The dipole is the whole cell's, and is positive where its positive end is on top. Numbers differ from state to state. Positions are those of the reacting atom, its ligands and their bonded neighbours, or of the atoms around a vacancy, with the vacuum along +z.", "each": [{"state": "the starting surface", "formula": "Zn₄₈F₉₆", "bonded_neighbours_Å": {"Zn43": "F87 1.96, F100 2.00, F120 2.00, F97 2.00, F123 2.00"}, "bonds_that_tie_it_to_the_surface_Å": {"Zn43": [1.96, 2.0, 2.0, 2.0, 2.0]}, "bader_charges_e": {"Zn43": 1.52}, "gap_eV": {"r²SCAN+rVV10": 3.79, "HSE06-D3(BJ)": 5.55}, "band_edges_from_the_vacuum_eV": {"r²SCAN+rVV10": {"highest_filled": -8.34, "lowest_empty": -4.55}, "HSE06-D3(BJ)": {"highest_filled": -9.63, "lowest_empty": -4.08}}, "dipole_e_Å": -0.05, "positions_Å": "Zn43 9.98 6.24 13.81; F87 9.83 6.24 11.85; F97 11.22 4.68 13.87; F100 11.22 7.80 13.88; F120 8.77 4.68 14.12; F123 8.77 7.80 14.12"}, {"state": "the surface with 1 CH₃ on its Zn atom and 1 F fewer", "formula": "Zn₄₈CH₃F₉₅", "other_starts_relaxed_by_dft_lie_higher_by_eV": [0.11, 0.11, 0.25], "bonded_neighbours_Å": {"Zn43": "C144 1.92, F97 2.05, F130 2.10, F100 2.12"}, "bonds_that_tie_it_to_the_surface_Å": {"Zn43": [2.05, 2.1, 2.12]}, "ligands'_bonds_to_metal_atoms_Å": ["CH₃: C144–Zn43 1.92"], "rise_from_its_starting_place_Å": 1.38, "bader_charges_e": {"Zn43": 1.12, "C144": -0.33, "sum over the ligands": -0.31}, "gap_eV": {"r²SCAN+rVV10": 2.48, "HSE06-D3(BJ)": 3.47}, "dipole_e_Å": 0.11}, {"state": "the surface with 2 CH₃ on its Zn atom and 2 F fewer", "formula": "Zn₄₈C₂H₆F₉₄", "other_starts_relaxed_by_dft_lie_higher_by_eV": [0.45, 1.18, 1.22, 1.34], "bonded_neighbours_Å": {"Zn43": "C147 1.93, C143 2.35, F97 2.06, F128 2.15"}, "bonds_that_tie_it_to_the_surface_Å": {"Zn43": [2.06, 2.15]}, "ligands'_bonds_to_metal_atoms_Å": ["CH₃: C143–Zn43 2.35, C143–Zn44 1.95", "CH₃: C147–Zn43 1.93"], "rise_from_its_starting_place_Å": 1.73, "bader_charges_e": {"Zn43": 1.08, "C143": -0.47, "C147": -0.34, "sum over the ligands": -0.65}, "gap_eV": {"r²SCAN+rVV10": 2.65, "HSE06-D3(BJ)": 3.62}, "band_edges_from_the_vacuum_eV": {"r²SCAN+rVV10": {"highest_filled": -6.96, "lowest_empty": -4.32}, "HSE06-D3(BJ)": {"highest_filled": -7.5, "lowest_empty": -3.88}}, "dipole_e_Å": 0.2, "positions_Å": "Zn43 10.84 5.60 15.53; Zn44 9.91 9.43 13.92; F97 11.29 4.54 13.83; F128 12.82 6.27 15.02; C143 10.06 7.68 14.78; H144 10.86 7.84 15.50; H145 10.28 7.00 13.94; H146 9.12 7.42 15.28; C147 10.39 4.77 17.21; H148 11.01 3.88 17.37; H149 9.34 4.49 17.21; H150 10.57 5.46 18.04"}, {"state": "CH₄", "formula": "CH₄", "bonded_neighbours_Å": {"H1": "C2 1.09"}, "bader_charges_e": {"H1": -0.01, "C2": 0.02}}, {"state": "HF", "formula": "HF", "bonded_neighbours_Å": {"H1": "F2 0.92"}, "bader_charges_e": {"H1": 0.72, "F2": -0.72}}, {"state": "the surface without its Zn atom and 2 F", "formula": "Zn₄₇F₉₄", "other_starts_relaxed_by_dft_lie_higher_by_eV": [0.1, 0.11], "bonded_neighbours_Å": {"F86": "Zn15 1.92, Zn17 1.93", "F96": "Zn42 1.90, Zn22 1.92", "F99": "Zn24 1.90, Zn43 1.91", "F119": "Zn42 1.91, Zn36 1.92", "Zn43": "F128 1.88, F99 1.91, F90 1.99, F124 2.08, F102 2.10", "Zn36": "F131 1.91, F119 1.92, F121 1.96, F118 2.06, F120 2.14", "Zn38": "F128 1.93, F132 1.93, F131 1.95, F123 2.15, F122 2.17, F121 2.22", "Zn22": "F127 1.92, F96 1.92, F97 1.97, F94 2.00, F95 2.18"}, "gap_eV": {"r²SCAN+rVV10": 3.79, "HSE06-D3(BJ)": 5.56}, "dipole_e_Å": 0.13, "positions_Å": "Zn22 13.20 4.50 13.74; Zn36 6.74 4.86 13.82; Zn38 6.72 7.88 14.09; Zn43 10.00 9.27 13.84; F86 9.79 6.23 11.87; F96 11.29 4.52 13.95; F99 11.41 7.98 13.91; F119 8.34 4.06 14.52"}, {"state": "Zn(CH₃)₂", "formula": "ZnC₂H₆", "bonded_neighbours_Å": {"Zn1": "C2 1.91, C6 1.91"}, "bader_charges_e": {"Zn1": 0.8, "C2": -0.37, "C6": -0.37}, "homo_lumo_gap_eV": {"r²SCAN+rVV10": 5.96, "HSE06-D3(BJ)": 6.22}, "positions_Å": "Zn1 8.98 8.11 7.89; C2 10.81 7.90 8.39; H3 11.04 8.45 9.31; H4 11.06 6.85 8.56; H5 11.48 8.27 7.61; C6 7.14 8.33 7.39; H7 6.75 7.42 6.91; H8 6.52 8.53 8.26; H9 7.02 9.15 6.69"}, {"state": "ZnF₂", "formula": "ZnF₂", "bonded_neighbours_Å": {"Zn1": "F3 1.71, F2 1.71"}, "bader_charges_e": {"Zn1": 1.36, "F3": -0.68}}, {"state": "the surface without its Zn atom and 2 F, with its other metal atoms free to change sites", "formula": "Zn₄₇F₉₄", "other_starts_relaxed_by_dft_lie_higher_by_eV": [0.11], "bonded_neighbours_Å": {"Zn38": "F122 1.93, F86 1.97, F96 2.01, F120 2.03, F131 2.03", "F86": "Zn38 1.97, Zn15 2.03, Zn17 2.03", "F96": "Zn42 1.98, Zn38 2.01, Zn22 2.12", "F120": "Zn24 2.03, Zn43 2.03, Zn38 2.03", "Zn43": "F122 1.93, F90 1.97, F101 2.01, F120 2.03, F123 2.03", "Zn42": "F82 1.96, F96 1.98, F115 2.00, F93 2.01, F131 2.02", "Zn24": "F128 1.94, F127 1.94, F120 2.03, F98 2.03, F99 2.14, F97 2.14", "Zn36": "F119 1.88, F130 1.91, F117 2.01, F118 2.07, F131 2.07"}, "gap_eV": {"r²SCAN+rVV10": 3.79, "HSE06-D3(BJ)": 5.55}, "dipole_e_Å": 0.3}, {"state": "Al(CH₃)₃", "formula": "AlC₃H₉", "bonded_neighbours_Å": {"Al1": "C2 1.95, C10 1.95, C6 1.95"}, "bader_charges_e": {"Al1": 2.35, "C10": -0.75}}, {"state": "AlF(CH₃)₂", "formula": "AlC₂H₆F", "bonded_neighbours_Å": {"Al1": "F2 1.66, C3 1.94, C7 1.94"}, "bader_charges_e": {"Al1": 2.41, "F2": -0.89, "C7": -0.77}}]}, "run_times": ["r²SCAN+rVV10 relaxation in our DFT code, with the learned potential PET-MAD choosing the steps, 17 runs (141 to 150 atoms): 34 to 821 s each on 16 vCPUs (AMD EPYC, AMD EPYC 9755, Intel Xeon).", "r²SCAN+rVV10 single point in our DFT code, with a search for lower electronic states, 17 runs (141 to 150 atoms): 64 to 300 s each on 16 vCPUs (AMD EPYC, AMD EPYC 9755).", "search for low forms with the learned potential PET-MAD and D3(BJ), 6 runs (141 to 150 atoms): 1,595 to 4,785 s each on 16 vCPUs (AMD EPYC, Intel Xeon).", "search for low forms with the learned potential PET-MAD and D3(BJ), 2 runs (141 to 144 atoms): 1,988 to 2,667 s each on 32 vCPUs (AMD EPYC, Intel Xeon).", "rev-vdW-DF2 single point in our DFT code, with a search for lower electronic states, 5 runs (141 to 150 atoms): 45 to 186 s each on 16 vCPUs (AMD EPYC, AMD EPYC 9755).", "RPBE single point in our DFT code, with a search for lower electronic states, 5 runs (141 to 150 atoms): 33 to 140 s each on 16 vCPUs (AMD EPYC, AMD EPYC 9755).", "HSE06-D3(BJ) single point in our DFT code, with a search for lower electronic states, 3 runs (141 to 147 atoms): 16 to 18 s each on one H200.", "ωB97M-V single point in our DFT code, with a search for lower electronic states, 3 runs (141 to 147 atoms): 42 to 51 s each on one H200.", "HSE06-D3(BJ) single point in our DFT code, with a search for lower electronic states, 2 runs (141 to 150 atoms): 18 s each on one H100.", "ωB97M-V single point in our DFT code, with a search for lower electronic states, 2 runs (141 to 150 atoms): 42 to 48 s each on one H100.", "search for a molecule's low forms with the learned potential OrbMol-v2, 6 runs (2 to 13 atoms): 10 to 18 s each on 8 vCPUs (AMD EPYC, Intel Xeon).", "r²SCAN+rVV10 relaxation of a molecule in our DFT code, with the learned potential OrbMol-v2 choosing the steps, 6 runs (2 to 13 atoms): 12 to 28 s each on 16 vCPUs (AMD EPYC).", "r²SCAN+rVV10 single point of a molecule in our DFT code, with a search for lower electronic states, 6 runs (2 to 13 atoms): 30 to 50 s each on 8 vCPUs (AMD EPYC).", "rev-vdW-DF2 single point of a molecule in our DFT code, with a search for lower electronic states, 6 runs (2 to 13 atoms): 16 to 33 s each on 8 vCPUs (AMD EPYC).", "RPBE single point of a molecule in our DFT code, with a search for lower electronic states, 6 runs (2 to 13 atoms): 9 to 19 s each on 8 vCPUs (AMD EPYC).", "HSE06-D3(BJ) single point of a molecule in our DFT code, with a search for lower electronic states, 6 runs (2 to 13 atoms): 19 to 41 s each on 8 vCPUs (AMD EPYC).", "ωB97M-V single point of a molecule in our DFT code, with a search for lower electronic states, 3 runs (2 to 5 atoms): 60 to 72 s each on 8 vCPUs (AMD EPYC).", "a run of our DFT code that needed more memory, 3 runs (9 to 13 atoms): 31 to 50 s each on 8 vCPUs (AMD EPYC).", "ωB97M-V single point of a molecule in our DFT code, with a search for lower electronic states, 3 runs (9 to 13 atoms): 18 to 19 s each on one H200.", "r²SCAN+rVV10 single point of the bulk crystal in our DFT code, with a search for lower electronic states (6 atoms): 3 s on 16 vCPUs (AMD EPYC).", "rev-vdW-DF2 single point of the bulk crystal in our DFT code, with a search for lower electronic states (6 atoms): 4 s on 16 vCPUs (AMD EPYC).", "RPBE single point of the bulk crystal in our DFT code, with a search for lower electronic states (6 atoms): 3 s on 16 vCPUs (AMD EPYC).", "HSE06-D3(BJ) single point of the bulk crystal in our DFT code, with a search for lower electronic states (6 atoms): 47 s on 16 vCPUs (AMD EPYC).", "ωB97M-V single point of the bulk crystal in our DFT code, with a search for lower electronic states (6 atoms): 15 s on one H200."]}